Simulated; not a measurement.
{"formula": "GdFeO3", "space_group": "Pnma", "property": "magnetic ground state among collinear orders", "method": {"name": "r²SCAN+U (U = 2.5 eV on Fe)", "program": "dft", "known_error": "On oxides and halides with a U in our tests, it told rightly whether a magnet has a net moment or is an antiferromagnet in 158 of 184, missed measured ordered moments by 0.3 μB on average, and gave an order to 10 of 11 that really have none. Its competing phases and elements may have used one too. Put on one zero, their energies agreed within 0.13 meV per atom in nine of ten, but about one magnetic run in fifty ended in another state."}, "notes": ["The moments are spins alone, and a site's is that within a sphere whose radius is about 0.4 of its atom's shortest bond.", "In our tests on oxides, the gap in r²SCAN with a U missed measured ones by 0.5 eV on average, and was about as often too wide as too narrow."], "caution": "Some of these results are doubtful; see the notes after them.", "structure": {"cell": {"a": 5.619, "b": 7.684, "c": 5.347}, "sites": [["Gd", "4c", 0.0638, 0.25, 0.4831], ["Fe", "4a", 0, 0, 0], ["O", "4c", 0.4653, 0.25, 0.6039], ["O", "8d", 0.1987, 0.554, 0.6967]], "relaxed_in": "r²SCAN+U (U = 2.5 eV on Fe)", "starting_structure": "a measured one from the Crystallography Open Database"}, "values": {"magnetic_order": "antiferromagnetic", "kind_of_order_is_decided_in_this_method": false, "net_moment_μB_per_formula_unit": 0.0, "site_moments_μB": {"Gd": [6.85, -6.85], "Fe": [3.93, -3.93]}, "list_of_orders": [{"order": "the ground state's order (spins opposed in all of the Fe–Fe pairs at 3.85 Å, all at 3.89 Å, all of the Gd–Gd pairs at 3.77 Å and all at 3.92 Å)", "energy_meV_per_magnetic_atom": -110}, {"order": "spins opposed in all of the Fe–Fe pairs at 3.85 Å, all at 3.89 Å, all of the Gd–Gd pairs at 3.77 Å and none at 3.92 Å", "energy_meV_per_magnetic_atom": -109}, {"order": "spins opposed in all of the Fe–Fe pairs at 3.85 Å, all at 3.89 Å, half of the Gd–Gd pairs at 3.77 Å and half at 3.92 Å", "energy_meV_per_magnetic_atom": -109}, {"order": "Fe opposed to Gd", "energy_meV_per_magnetic_atom": -12.9}, {"order": "parallel spins", "energy_meV_per_magnetic_atom": 0}]}, "measured": ["The measured magnetic order of its Fe atoms is antiferromagnetic, in a canted G-type pattern, by magnetisation measurements (quoted by Mendes et al., arXiv:2411.00770, 2024).", "The measured magnetic order of its Gd atoms is antiferromagnetic (quoted by Tarasenka et al., Small Methods, 2024).", "A real order can be non-collinear, or repeat over a longer distance than any of the few arrangements that are calculated.", "Measured: saturation moment per atom 0.0098 μB (orthoferrite, in a saturating field, weak ferromagnetic moment of canted antiferromagnet)."], "ground_state": {"method": "r²SCAN+U", "program": "dft", "energy_above_hull_meV_per_atom": 0}, "notes_on_the_results": {"notes": ["By their coarse meshes of k-points, the list's energies can be several meV off.", "Learned potentials relaxed some other structures of this formula and put them higher, and DFT didn't calculate them, so one may still be lower.", "The magnetic order is undecided, since the lowest states are too close to rank with confidence. One of them has a net moment of 3.5 μB per formula unit, and the values are for another. Fe spins are opposed in all of the Fe–Fe pairs at 3.84 Å and in all at 3.88 Å. Gd spins are opposed in all of the Gd–Gd pairs at 3.76 Å and in all at 3.91 Å. The spins form (011) layers 1.0 to 1.2 Å apart, two up and two down. The pairs of Fe spins that O bridges at over 140° are Fe–O–Fe at 3.84 Å (146°) and 3.88 Å (147°), all opposed.", "This is the lowest state found from 37 collinear starts. The list's distances and energies, per Gd or Fe atom, are from rougher runs with fewer k-points, on the structure relaxed from parallel spins. With the two compared states relaxed and with the full k-points, this state lies 113 meV per Gd or Fe atom below parallel spins. The list leaves out further states, from −109 up."]}}